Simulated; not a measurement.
{"material": "amorphous Hf₉₀La₅Ta₅ oxide", "nominal_atomic_percent": {"Hf": 30.0, "La": 1.67, "O": 66.67, "Ta": 1.67}, "how_its_cells_were_made": "The learned potential PET-MAD-S 1.6 cooled 6 melts of about 100 atoms (starting temperature 4200 to 4400 K) at 92 to 97 K/ps, with its pressure corrected to DFT's, to 45% of their starting temperature, and then to 300 K in a few ps. VASP, in r²SCAN+rVV10 without spin, then relaxed each glass's atoms and volume at 0 K. Springs kept the hot anions from pairing. So fast a quench leaves more disorder than a real glass has, and the composition may really crystallise or unmix.", "cell": "Number 4 of 6. One cell's values scatter about the glass's.", "atoms_in_the_cell": {"Hf": 30, "La": 2, "O": 68, "Ta": 2}, "structure": {"method": "A learned potential's quench, last relaxed in r²SCAN+rVV10 by our DFT code.", "cubic_cell_side_angstrom": 10.911, "positions_angstrom": {"Hf": [[2.01, 2.12, 6.64], [7.24, 6.23, 1.25], [2.19, 5.02, 1.66], [0.74, 5.11, 5.71], [10.27, 0.1, 7.62], [2.56, 2.67, 10.62], [3.95, 4.46, 4.82], [7.31, 3.5, 3.2], [0.33, 4.1, 8.93], [5.17, 3.99, 8.07], [3.22, 10.19, 7.66], [5.5, 1.54, 5.75], [3.75, 7.17, 6.66], [5.58, 3.14, 0.37], [6.68, 0.58, 8.65], [9.53, 9.91, 2.02], [8.79, 3.22, 6.49], [9.6, 6.67, 4.09], [0.16, 7.72, 7.78], [10.13, 7.12, 0.04], [0.86, 9.96, 10.63], [2.96, 7.58, 10.22], [6.68, 9.34, 1.41], [7.94, 5.5, 8.97], [0.51, 9.82, 4.67], [6.85, 5.83, 5.73], [4.42, 1.16, 2.79], [10.06, 4.06, 1.58], [8.86, 1.53, 10.86], [3.84, 10.54, 10.87]], "La": [[6.63, 9.28, 5.15], [3.66, 7.98, 2.88]], "O": [[8.82, 5.43, 0.04], [2.41, 1.2, 2.8], [7.23, 2.55, 5.04], [10.53, 6.86, 5.93], [0.2, 5.85, 1.22], [8.02, 10.69, 0.75], [10.04, 2.92, 3.43], [2.13, 8.37, 7.16], [4.9, 10.2, 1.8], [6.65, 0.08, 6.67], [1.69, 2.69, 8.63], [9.23, 4.02, 8.41], [9.36, 1.35, 6.41], [6.26, 4.59, 1.62], [4.42, 2.57, 4.28], [6.35, 4.43, 9.74], [4.91, 7.57, 5.06], [0.99, 7.49, 9.86], [8.4, 2.85, 1.48], [2.04, 0.72, 10.66], [8.56, 5.36, 2.68], [4.64, 0.13, 9.02], [1.68, 4.52, 10.44], [10.41, 0.33, 0.57], [1.07, 3.25, 1.9], [4.88, 8.68, 10.5], [7.83, 7.32, 4.86], [3.62, 0.8, 6.44], [6.81, 1.77, 10.33], [6.03, 2.26, 7.63], [3.7, 3.33, 6.7], [0.1, 3.43, 6.72], [3.65, 3.77, 1.13], [8.74, 4.87, 5.28], [2.56, 5.82, 5.75], [4.25, 1.48, 0.65], [7.15, 4.45, 7.25], [1.02, 0.91, 5.21], [8.79, 0.82, 8.93], [2.6, 9.52, 9.42], [7.66, 9.75, 3.06], [3.22, 5.51, 3.3], [4.16, 6.78, 8.73], [10.72, 0.2, 3.2], [10.32, 3.06, 10.64], [8.49, 7.98, 1.15], [10.42, 9.41, 6.43], [0.26, 5.46, 3.8], [6.0, 7.57, 2.13], [3.17, 6.61, 0.95], [7.03, 9.52, 9.09], [5.97, 4.8, 4.25], [4.2, 3.13, 9.59], [9.51, 6.92, 8.94], [0.84, 5.73, 7.84], [6.08, 2.2, 2.28], [6.93, 6.97, 7.63], [6.8, 6.91, 10.23], [10.61, 9.49, 9.02], [5.26, 0.1, 4.31], [10.16, 8.57, 3.61], [1.36, 0.36, 7.68], [2.54, 9.15, 0.85], [1.81, 3.31, 4.78], [4.82, 8.88, 7.39], [4.93, 5.44, 6.54], [10.85, 8.76, 1.03], [2.2, 9.03, 4.31]], "Ta": [[0.83, 1.99, 3.54], [5.94, 8.05, 8.93]]}}, "density": {"method": "The volume that VASP's r²SCAN+rVV10 gave after the learned potential's quench.", "known_error": "It was 4% from the measured density (root mean square) in 45 oxide glasses and dense films.", "g_per_cm3": 9.05}, "thermal_conductivity": {"method": "Calculated by the harmonic theory of Allen and Feldman, in r²SCAN+rVV10 without spin, by our plane-wave PAW DFT code. That relaxed the cell's atoms again at its volume, to 0.003 eV/Å, and found its force constants by perturbation theory, at 500 eV and Γ. They were interpolated to 4×4×4 wavevectors, with the long-ranged forces of the Born charges. A mode's diffusivity sums its couplings to the others by the heat flux, and we gave that sum's delta function a Gaussian's standard deviation of 1.1 meV, which is four spacings of the lower half of the modes. The modes have Bose–Einstein statistics, and the structure is frozen at every temperature. Anharmonicity, the long free paths of sound waves, any electrons' heat and a film's interfaces are left out.", "known_error": "It usually reads low, and it failed its check on films. For about 55 bulk oxide glasses at room temperature, it gave a median 0.8 of the measured value, and 0.65 to 1.1 for eight in ten. About a quarter of those were measured as diffusivities, which we multiplied by our own heat capacities. For 19 oxide and nitride films the median was 0.8 too, but that range was 0.5 to 1.6, and it predicted the changes between one laboratory's films no better than assuming none. In–Zn and In–Ga–Zn oxides read 0.45 to 0.75, and no oxide of Hf or Zr could be checked. Other temperatures are nearly unchecked, and the cold values can be much lower still, as Si₃N₄'s was at 100 K.", "at_300_k_w_per_m_k": 0.825, "along_x_y_and_z_at_300_k_w_per_m_k": [0.799, 0.857, 0.819], "by_temperature_w_per_m_k": {"100 K": 0.409, "150 K": 0.562, "200 K": 0.678, "250 K": 0.764, "300 K": 0.825, "400 K": 0.903, "500 K": 0.946, "600 K": 0.972}}, "dielectric_response": {"method": "Perturbation theory in r²SCAN+rVV10 by our DFT code, on a shifted 2×2×2 mesh, with the ions' part from the harmonic modes at Γ. One soft mode can dominate that part in a cell.", "known_error": "These weren't themselves checked against measurements. In 356 oxide cells both constants were a median 2% above those of a method in VASP, whose static constant erred by about 25% against measured oxides. That one was 1.6 to 1.8 times too high for five of nine films with much La or Zr, and only 0.4 to 0.6 of the four highest measured constants, those of Nb₂O₅, SrTa₂O₆, LaLuO₃ and a bismuth borate.", "electronic_dielectric_constant": 4.34, "static_dielectric_constant": 19.5, "mean_born_charges_e": {"Hf": 4.99, "La": 4.51, "O": -2.51, "Ta": 6.03}}, "run_times": ["r²SCAN+rVV10 relaxation, perturbation theory with a field and Allen–Feldman sums in our DFT code (102 atoms): 871 s on 16 vCPUs (AMD EPYC)."]}